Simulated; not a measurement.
{"formula": "Zr4CuInC2", "space_group": "P-6m2", "property": "plasma frequency and Fermi velocity", "method": {"name": "r²SCAN", "program": "The DFT code and BoltzTraP2 26.3.1", "known_error": "In our tests on 28 metals, its plasma frequencies missed the measured ones by 13% in the median and were mostly too high, most of all in the magnets Fe and FeSn, at 1.7 and 2.6 times the measured."}, "notes": ["BoltzTraP2 interpolated the bands from 1897 irreducible k-points. The sums over the Fermi surface are at 300 K, without spin–orbit coupling. The plasma frequency is Drude's, unscreened. All electrons are taken to have one mean free path λ, which isn't calculated. Correlations that make electrons heavier are left out."], "values": {"plasma_frequency_eV": 2.91, "rms_fermi_velocity_1e5_m_per_s": 2.92, "resistivity_times_mean_free_path_1e-16_ohm_m2": 21.2, "lowest_plasma_frequency_eV": 1.51, "highest_plasma_frequency_eV": 3.4, "resistivity_times_mean_free_path_along_best_axis_1e-16_ohm_m2": 16.5, "resistivity_times_mean_free_path_along_worst_axis_1e-16_ohm_m2": 49.1}, "structure": {"cell": {"a": 3.347, "c": 14.144}, "sites": [["Zr", "2g", 0, 0, 0.3224], ["Zr", "2h", "1/3", "2/3", 0.1421], ["Cu", "1a", 0, 0, 0], ["In", "1d", "1/3", "2/3", 0.5], ["C", "2i", "2/3", "1/3", 0.236]], "relaxed_in": "r²SCAN", "starting_structure": "a calculated one from the Open Quantum Materials Database"}, "ground_state": {"method": "r²SCAN", "program": "dft", "energy_above_hull_meV_per_atom": 98, "magnetic_order": "none"}, "notes_on_the_results": {"notes": ["The plasma frequency is 3.40 eV in the ab plane and 1.51 along c, with a root mean square of 2.91. On their own k-mesh, these sums have 0.65 states per eV and atom at the Fermi level.", "The resistivity times λ is 16.5 × 10⁻¹⁶ Ω m² in the ab plane and 49.1 along c, with a harmonic mean of 21.2."]}, "run_times": {"this_property": ["r²SCAN single point with band energies, 2 runs (8 atoms, 432 k-points): 41 s (bands at 72 k-points) and 55 s (bands at 132 k-points) on 4 vCPUs (Intel Xeon).", "r²SCAN single point with band energies, 7 runs (8 atoms, 432 k-points): from 13 s (bands at 300 k-points) to 64 s (bands at 1,897 k-points) on 16 vCPUs, summing to 3.3 min.", "BoltzTraP2, band interpolation and Boltzmann transport, 5 runs (8 atoms, 5 bands): from 5 s (72 irreducible k-points) to 37 s (1,897 irreducible k-points) on 4 vCPUs (AMD EPYC), summing to 65 s.", "Together these used 64 vCPU-minutes."]}}